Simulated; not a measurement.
{"series": "Co in place of Sc at the interfaces of Al3Sc (L12)", "what_changes": "the other material or the faces that meet", "about": "These values are gathered from the members' own records, and the series may have further members that aren't given here. A pair of members is compared in the methods that have both. The methods disagree on it if two put it in opposite orders, each by more than any stated margin, and it's otherwise too close to tell if one is within that margin. Signs are counted likewise. A percentage is null where the mean size is within the margin. Agreement between methods doesn't show that they're right.", "quantities": [{"quantity": "segregation energy, in eV: the guest's lowest form at the interface less its lowest in the bulk, so negative where it's bound", "methods_and_checks": [{"for": ["coincidence interface of Al3Sc(111) with two sheets of graphene"], "about": "r²SCAN+rVV10 relaxations, from a learned potential's search, with the other methods as single points on those structures, scaled to their own lattices. They're at 0 K, with one guest in a small periodic cell. A guest is kept to its named sort of site, in the bulk too, though it may prefer another. In our tests on 6 cases at interfaces, twice the area moved the lowest segregation energy by 0.04 eV on average (8% of the mean size, and at most 0.11 eV), and the change in the work of separation by 0.07 eV on average (8% of the mean size, and at most 0.18 eV). Harder searches on other potentials found a form over 0.05 eV lower, in the bulk or at the interface, in none of 20 random cases, and on the faces in 4 of 20. None of those tests had a compound wire or SiO2. Too few measurements could be compared to pass or fail our segregation energies at interfaces. Against the only one, a loosely measured enthalpy at Al's interface with Al₂O₃, r²SCAN bound the guest too weakly, by 57% of the measured size."}, {"for": ["coincidence interface of Al3Sc(111) with Ti(0001)", "coincidence interface of Al3Sc(111) with Ru(0001)", "coincidence interface of Al3Sc(111) with Ti-terminated TiN(111)", "coincidence interface of Al3Sc(111) with Ta-terminated WC-type TaN(0001)", "coincidence interface of Al3Sc(111) with N-terminated TiN(111)", "coincidence interface of Al3Sc(111) with N-terminated WC-type TaN(0001)", "coincidence interface of Al3Sc(111) with O-terminated α-quartz SiO2(0001)"], "about": "r²SCAN relaxations, from a learned potential's search, with the other methods as single points on those structures, scaled to their own lattices. They're at 0 K, with one guest in a small periodic cell. A guest is kept to its named sort of site, in the bulk too, though it may prefer another. In our tests on 6 cases at interfaces, twice the area moved the lowest segregation energy by 0.04 eV on average (8% of the mean size, and at most 0.11 eV), and the change in the work of separation by 0.07 eV on average (8% of the mean size, and at most 0.18 eV). Harder searches on other potentials found a form over 0.05 eV lower, in the bulk or at the interface, in none of 20 random cases, and on the faces in 4 of 20. None of those tests had a compound wire or SiO2. Too few measurements could be compared to pass or fail our segregation energies at interfaces. Against the only one, a loosely measured enthalpy at Al's interface with Al₂O₃, r²SCAN bound the guest too weakly, by 57% of the measured size."}], "members": [{"member": "coincidence interface of Al3Sc(111) with two sheets of graphene", "r²SCAN+rVV10": -0.77, "rev-vdW-DF2": -0.49, "RPBE+D4": -0.47}, {"member": "coincidence interface of Al3Sc(111) with Ti(0001)", "r²SCAN": -1.24, "PBEsol": -1.09, "RPBE": -0.98}, {"member": "coincidence interface of Al3Sc(111) with Ru(0001)", "r²SCAN": -1.47, "PBEsol": -1.39, "RPBE": -1.27}, {"member": "coincidence interface of Al3Sc(111) with Ti-terminated TiN(111)", "r²SCAN": -1.14, "PBEsol": -0.98, "RPBE": -0.84}, {"member": "coincidence interface of Al3Sc(111) with Ta-terminated WC-type TaN(0001)", "r²SCAN": -0.68, "PBEsol": -0.53, "RPBE": -0.4}, {"member": "coincidence interface of Al3Sc(111) with N-terminated TiN(111)", "r²SCAN": -0.82, "PBEsol": -0.37, "RPBE": -0.69}, {"member": "coincidence interface of Al3Sc(111) with N-terminated WC-type TaN(0001)", "r²SCAN": -1.02, "PBEsol": -0.62, "RPBE": -0.9}, {"member": "coincidence interface of Al3Sc(111) with O-terminated α-quartz SiO2(0001)", "r²SCAN": -1.43, "PBEsol": -1.27, "RPBE": -1.06}], "agreement": {"margin": 0.05, "PBEsol against r²SCAN": {"on_each_member's_sign": {"agree": 7, "disagree": 0}, "on_each_pair's_order": {"agree": 19, "disagree": 1, "too_close_to_tell": 1}, "mean_difference": 0.221, "mean_absolute_difference_as_percent_of_the_mean_size": 19.9, "mean_absolute_difference_in_changes_between_members_as_percent_of_their_mean_size": 42.5}, "RPBE against r²SCAN": {"on_each_member's_sign": {"agree": 7, "disagree": 0}, "on_each_pair's_order": {"agree": 19, "disagree": 1, "too_close_to_tell": 1}, "mean_difference": 0.237, "mean_absolute_difference_as_percent_of_the_mean_size": 21.3, "mean_absolute_difference_in_changes_between_members_as_percent_of_their_mean_size": 30.7}}}]}